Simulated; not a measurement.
{"formula": "CaMoF6", "space_group": "R-3", "property": "surface energy and band edges", "of": {"face": "(0 0 0 1)", "termination": "half a plane of Ca, with 3 F at 1.33 Å beneath it as cut"}, "method": {"name": "r²SCAN+U (U = 2.7 eV on Mo) on a slab", "program": "dft", "known_error": "Magnets with a gap are untested, and on ten faces of other crystals ionisation energies were on average 0.8 eV too low in r²SCAN and 0.4 eV off in HSE06, and up to 1.7 and 1.1 too low. No slab in those tests had a U."}, "notes": ["Those differ slightly, which adds to the error of any difference between the runs, and can by itself fail a check.", "The slab was started in the crystal's magnetic order, and no other was tried at the face.", "The band edges are the crystal's own, and leave out the face's states in the gap.", "The moments are sizes, for each element's outermost atoms, however deep those lie. Each is within a sphere whose radius is about 0.4 of its atom's shortest bond, so a change in that bond at the face changes the value by that alone.", "The cut leaves half of one plane on each side, and a face that ends in a whole plane can have very different values.", "The cut breaks 11.5 Ca–F (2.25 Å) bonds per nm², for the two new faces together.", "The slab is bare and stoichiometric. A learned potential (PET-OMat) chose its cut and starting positions, from which r²SCAN+U relaxed it, with its middle held. A reconstruction may have been missed.", "The remaining notes are on the crystal's structure and ground state.", "The gap in r²SCAN+U may be too narrow, but a U on Mo or W can also open a gap in a crystal that is really a metal.", "r²SCAN+U can choose the wrong magnetic order, or give one to a crystal that really has none."], "caution": "Some of these results are doubtful; see the notes after them.", "values": {"surface_energy_J_per_m2": 0.45, "ionisation_energy_eV": 7.7, "electron_affinity_eV": 5.79, "gap_at_face_eV": 1.23, "filled_surface_states_above_valence_top_eV": 0.68, "tensile_surface_stress_averaged_over_directions_N_per_m": -0.2, "outer_atoms_move_out_from_slab_middle_A": {"Ca": -2.19}, "moment_within_spheres_of_topmost_atoms_μB": {"Mo": 0.99}, "their_moment_within_spheres_in_the_crystal_μB": {"Mo": 1.13}}, "structure": {"cell": {"a": 5.478, "c": 15.049}, "sites": [["Ca", "3a", 0, 0, 0], ["Mo", "3b", 0, 0, 0.5], ["F", "18f", 0.0274, 0.4022, 0.2448]], "relaxed_in": "r²SCAN+U (U = 2.7 eV on Mo)", "starting_structure": "a calculated one from the Materials Project", "slab": {"atoms": 64, "thickness_A": 20.1, "surface_cell": {"a": 5.48, "b": 9.49, "gamma": 90.0}}}, "ground_state": {"method": "r²SCAN+U", "program": "dft", "energy_above_hull_meV_per_atom": 0, "magnetic_order": "ferromagnetic", "kind_of_order_is_decided_in_this_method": false}, "notes_on_the_results": {"notes": ["Relaxing moves Ca atoms by up to 2.2 Å, so the values are of a face that has rearranged, and may no longer end as it was cut.", "A calculation of the band edges in HSE06 failed, since the slab's spins changed in one of its runs.", "In the slab's middle, the orbitals that have a U started from the crystal's own filling. Near its faces they went on from a thinner slab's, which had started from that too. The free atoms were slightly shaken. Some or all of the outer Mo ions ended in another filling than the crystal's. The outer ions' other fillings weren't searched, and one may lie lower.", "Another cut of this face gives 0.55 J/m², as the mean of its two sides.", "The remaining notes are on the crystal's structure and ground state.", "The magnetic order is undecided, since the lowest states are too close to rank with confidence.", "The gap depends on the order: in r²SCAN+U and on the same k-points, another state, with opposed spins and no net moment, has a gap that is 0.09 eV wider."]}, "run_times": {"this_property": ["The learned potential PET-OMat, first guess at the structure, which DFT may not use (8 atoms): 15 s on 4 vCPUs (Intel Xeon).", "The learned potential PET-OMat, screening and relaxations of candidate slabs, 3 runs (at most 96 atoms): from 2.3 min (1 face) to 11 min (14 faces) on 16 vCPUs, summing to 16 min.", "r²SCAN+U relaxation in a fixed cell, 13 runs (spin-polarised): from 16 s (8 atoms, 96 k-points, 5 steps) to 2.2 min (48 atoms, 6 k-points, cell with vacuum, 11 steps) on 16 vCPUs, summing to 13 min.", "r²SCAN+U single point, 4 runs (8 atoms, spin-polarised): from 14 s (80 k-points) to 31 s (240 k-points) on 4 vCPUs (AMD EPYC), summing to 75 s.", "r²SCAN+U single point, 15 runs (spin-polarised): from 11 s (16 atoms, 72 k-points) to 81 s (48 atoms, 12 k-points, cell with vacuum) on 16 vCPUs, summing to 9.7 min.", "r²SCAN+U single point with band energies, 3 runs (spin-polarised, cell with vacuum): from 84 s (32 atoms, 16 k-points, bands at 38 k-points) to 2.4 min (64 atoms, 12 k-points, bands at 22 k-points) on 16 vCPUs (AMD EPYC), summing to 5.2 min.", "r²SCAN+U single point with band energies (8 atoms, 4×4×4 k-mesh, bands at 1 k-point, spin-polarised): 8 s on 4 vCPUs (AMD EPYC).", "HSE06 single point with band energies (8 atoms, 4×4×4 k-mesh, bands at 1 k-point, spin-polarised): 21 s on 16 vCPUs (AMD EPYC).", "PBEsol+U single point, 2 runs (8 atoms, 25 k-points, spin-polarised): 4 to 6 s each on 4 vCPUs (AMD EPYC).", "PBEsol+U search for the lowest filling of the orbitals (8 atoms, 25 k-points, spin-polarised, light settings): 12 s on 4 vCPUs (AMD EPYC).", "HSE06 single point with band energies (8 atoms, 4×4×4 k-mesh, bands at 1 k-point, spin-polarised): 41 s on 16 vCPUs (AMD EPYC).", "HSE06 single point, 3 runs (spin-polarised, cell with vacuum): from 10 min (24 atoms, 9 k-points) to 53 min (48 atoms, 6 k-points) on 16 vCPUs, summing to 76 min.", "r²SCAN+U single point, 4 runs (spin-polarised, cell with vacuum): from 4.4 min (32 atoms, 16 k-points) to 49 min (40 atoms, 100 k-points) on 16 vCPUs, summing to 89 min.", "Together these used 56 vCPU-hours.", "These runs were for 5 cuts of its faces together."]}}